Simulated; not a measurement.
{"formula": "Nd2Cu(SO4)2(TeO3)2", "space_group": "P-1", "property": "phonon spectrum", "method": {"name": "harmonic phonons by finite displacements in r²SCAN", "program": "Our DFT code for the forces and phonopy 4.13 for the interpolation, with our own scripts for the force constants and sums", "known_error": "In our tests of r²SCAN on magnetic insulators, mostly with a U, the highest optical frequency at Γ, without any longitudinal shift, was typically 1% from the measured one and at worst 35% (17 crystals), and the entropy, which lacks the spins' part, up to 22% too low (4)."}, "notes": ["The force constants are from frozen waves at 8 distinct wavevectors, on a superlattice that is at least 10 Å across.", "The LO–TO splitting is from Born charges and ε∞ found by perturbation theory in our DFT code with PBEsol+U, on the crystal as relaxed in PBEsol+U, with a U of 7 eV on Cu, so the longitudinal modes and the highest frequency are less sure than the rest.", "The optical frequencies at Γ are without the shift of the longitudinal modes.", "The sums over the modes are given whether or not the crystal survives to each temperature, and leave out anharmonicity, thermal expansion and the spins' part.", "The sums also lack the part of the 4f electrons that are held in the core.", "An instability between the calculated wavevectors could be missed, as could a weak one to a uniform strain.", "The Debye temperature is that of a Debye spectrum with the same mean frequency, and can lie far from the usual one, which rests on the sound waves.", "The dispersion's lines are in the reciprocal axes of the conventional cell, and run from Γ up to the wave that doubles the primitive cell. A point with * is interpolated, which is least sure for the lowest branches, and can make a real mode imaginary. At ζ = 0 the longitudinal modes have their shift for that direction.", "Wavevectors q are in the reciprocal axes of the conventional cell.", "Our tests of these vibrations against measurement had no crystal with a partly filled 4f shell in the core.", "The values leave out spin–orbit coupling.", "The remaining notes are on the crystal's structure and ground state.", "Nd is calculated as trivalent, with its 4f electrons held in the core, so their moment and levels are left out. Its PAW file is pslibrary's, regenerated with an added f projector that was set by agreement with VASP.", "The ground state's values with spin–orbit coupling are our DFT code's without it, plus the changes that VASP finds in r²SCAN, since our DFT code can't add it with our PAW files that hold 4f electrons in the core.", "r²SCAN can choose the wrong magnetic order, or give one to a crystal that really has none."], "caution": "The crystal's structure or ground state is in some doubt; see the notes after the results.", "structure": {"cell": {"a": 5.232, "b": 8.027, "c": 8.329, "alpha": 62.01, "beta": 74.24, "gamma": 85.66}, "sites": [["Nd", "2i", 0.0685, 0.2489, 0.5198], ["Cu", "1a", 0, 0, 0], ["Te", "2i", 0.4912, 0.7333, 0.1467], ["S", "2i", 0.2532, 0.7444, 0.7562], ["O", "2i", 0.1339, 0.7461, 0.9353], ["O", "2i", 0.1488, 0.5838, 0.7466], ["O", "2i", 0.1799, 0.9163, 0.5977], ["O", "2i", 0.2547, 0.9279, 0.1496], ["O", "2i", 0.2649, 0.5641, 0.3815], ["O", "2i", 0.2706, 0.1842, 0.7669], ["O", "2i", 0.4553, 0.2594, 0.2777]], "relaxed_in": "r²SCAN", "starting_structure": "a measured one from the Crystallography Open Database"}, "values": {"has_imaginary_modes": false, "highest_frequency_cm-1": 1246, "optical_frequencies_at_gamma_cm-1": [68, 87, 89, 92, 100, 110, 121, 122, 136, 138, 145, 156, 160, 166, 166, 173, 173, 178, 181, 202, 206, 209, 210, 225, 235, 244, 264, 285, 306, 322, 368, 398, 404, 418, 423, 425, 456, 487, 491, 491, 577, 590, 597, 597, 607, 617, 650, 653, 678, 687, 743, 752, 975, 993, 1040, 1061, 1116, 1118, 1180, 1190], "highest_longitudinal_frequency_at_gamma_cm-1": 1246, "frequencies_at_zone_boundary_cm-1": {"q = (0, 1/2, 0)": [30, 43, 59, 67, 83, 87, 99, 107, 107, 114, 126, 138, 139, 143, 155, 158, 165, 167, 168, 174, 178, 186, 206, 206, 209, 212, 225, 228, 250, 266, 288, 328, 331, 364, 402, 409, 414, 421, 424, 472, 482, 492, 492, 585, 586, 596, 601, 617, 628, 653, 658, 682, 705, 739, 758, 985, 990, 1064, 1066, 1117, 1120, 1170, 1207], "q = (0, 1/2, 1/2)": [35, 50, 55, 77, 78, 94, 96, 109, 110, 121, 125, 132, 136, 144, 149, 154, 157, 161, 174, 174, 181, 182, 201, 209, 214, 223, 224, 244, 247, 269, 284, 315, 324, 367, 402, 402, 419, 421, 427, 454, 489, 489, 510, 577, 590, 597, 606, 608, 619, 653, 663, 678, 689, 753, 758, 975, 993, 1044, 1063, 1116, 1118, 1179, 1244], "q = (0, 0, 1/2)": [51, 55, 58, 71, 75, 88, 96, 106, 107, 118, 119, 134, 136, 143, 146, 157, 160, 165, 168, 171, 183, 184, 209, 210, 213, 219, 228, 238, 252, 267, 290, 320, 325, 362, 404, 412, 417, 417, 423, 477, 483, 488, 492, 585, 585, 596, 598, 620, 628, 653, 658, 681, 697, 747, 762, 986, 991, 1054, 1060, 1114, 1120, 1186, 1216], "q = (1/2, 1/2, 1/2)": [55, 65, 73, 77, 81, 93, 100, 111, 119, 121, 128, 130, 130, 132, 140, 160, 160, 164, 170, 180, 183, 202, 205, 213, 218, 220, 228, 237, 246, 266, 279, 281, 328, 363, 412, 413, 419, 419, 442, 450, 471, 495, 506, 585, 588, 596, 596, 630, 639, 653, 654, 664, 728, 740, 746, 975, 990, 1040, 1064, 1143, 1163, 1169, 1184], "q = (1/2, 0, 0)": [63, 68, 70, 78, 92, 98, 108, 109, 113, 119, 121, 127, 129, 135, 141, 157, 165, 166, 168, 175, 189, 198, 206, 213, 213, 224, 233, 235, 241, 267, 275, 285, 326, 365, 404, 413, 419, 423, 444, 449, 472, 492, 503, 586, 588, 597, 598, 630, 641, 655, 655, 665, 727, 739, 748, 976, 990, 1040, 1063, 1138, 1166, 1176, 1180], "q = (1/2, 0, 1/2)": [66, 70, 70, 76, 85, 85, 96, 103, 107, 111, 126, 130, 136, 138, 149, 155, 158, 167, 174, 180, 190, 200, 200, 210, 220, 225, 233, 240, 257, 260, 271, 278, 325, 383, 398, 405, 414, 427, 443, 449, 476, 491, 508, 580, 592, 595, 600, 626, 630, 649, 656, 694, 713, 738, 748, 978, 988, 1041, 1058, 1141, 1165, 1174, 1185], "q = (1/2, 1/2, 0)": [69, 70, 75, 79, 92, 92, 95, 105, 105, 121, 126, 130, 131, 144, 146, 157, 157, 162, 173, 176, 186, 193, 207, 208, 220, 225, 228, 239, 257, 258, 278, 278, 325, 380, 400, 402, 419, 425, 445, 456, 473, 495, 497, 579, 592, 594, 597, 627, 630, 650, 660, 692, 712, 741, 744, 978, 988, 1042, 1057, 1146, 1160, 1171, 1184]}, "dispersion_cm-1": {"(ζ, 0, 0)": {"ζ = 0": [0, 0, 0, 68, 87, 89, 92, 100, 110, 121, 122, 138, 138, 145, 156, 160, 166, 173, 173, 174, 181, 184, 202, 207, 210, 218, 225, 238, 254, 264, 302, 309, 322, 368, 399, 404, 418, 425, 442, 456, 490, 491, 498, 578, 590, 597, 598, 613, 617, 653, 660, 687, 719, 743, 752, 975, 993, 1041, 1061, 1116, 1154, 1180, 1196], "ζ = 1/4*": [38, 44, 60, 78, 84, 95, 96, 105, 114, 116, 124, 130, 134, 138, 149, 158, 164, 167, 170, 175, 184, 192, 201, 208, 212, 219, 234, 239, 256, 267, 277, 295, 327, 371, 398, 409, 419, 422, 440, 458, 477, 493, 503, 581, 590, 597, 599, 618, 628, 655, 657, 679, 725, 739, 751, 975, 991, 1040, 1063, 1126, 1162, 1176, 1190], "ζ = 1/2": [63, 68, 70, 78, 92, 98, 108, 109, 113, 119, 121, 127, 129, 135, 141, 157, 165, 166, 168, 175, 189, 198, 206, 213, 213, 224, 233, 235, 241, 267, 275, 285, 326, 365, 404, 413, 419, 423, 444, 449, 472, 492, 503, 586, 588, 597, 598, 630, 641, 655, 655, 665, 727, 739, 748, 976, 990, 1040, 1063, 1138, 1166, 1176, 1180]}, "(0, ζ, 0)": {"ζ = 0": [0, 0, 0, 68, 88, 89, 94, 100, 110, 122, 127, 136, 138, 145, 157, 161, 166, 166, 173, 173, 180, 191, 202, 206, 210, 210, 225, 241, 244, 264, 290, 322, 342, 368, 398, 409, 418, 425, 425, 456, 488, 491, 492, 577, 590, 597, 603, 617, 628, 653, 656, 687, 703, 743, 752, 983, 993, 1061, 1069, 1116, 1119, 1180, 1197], "ζ = 1/4*": [21, 31, 46, 69, 75, 85, 96, 106, 112, 120, 128, 130, 138, 152, 154, 163, 165, 166, 167, 173, 180, 188, 204, 206, 209, 212, 222, 237, 246, 266, 289, 323, 339, 366, 403, 406, 416, 422, 425, 463, 486, 491, 493, 580, 589, 596, 602, 617, 628, 653, 657, 685, 704, 740, 756, 984, 991, 1062, 1068, 1116, 1120, 1175, 1203], "ζ = 1/2": [30, 43, 59, 67, 83, 87, 99, 107, 107, 114, 126, 138, 139, 143, 155, 158, 165, 167, 168, 174, 178, 186, 206, 206, 209, 212, 225, 228, 250, 266, 288, 328, 331, 364, 402, 409, 414, 421, 424, 472, 482, 492, 492, 585, 586, 596, 601, 617, 628, 653, 658, 682, 705, 739, 758, 985, 990, 1064, 1066, 1117, 1120, 1170, 1207]}, "(0, 0, ζ)": {"ζ = 0": [0, 0, 0, 68, 89, 89, 93, 100, 110, 122, 122, 136, 138, 145, 157, 162, 166, 166, 173, 173, 181, 183, 202, 206, 210, 225, 227, 243, 246, 264, 292, 321, 322, 368, 398, 406, 418, 425, 432, 456, 491, 491, 496, 577, 590, 597, 598, 617, 629, 651, 653, 687, 691, 752, 758, 983, 993, 1050, 1061, 1116, 1119, 1180, 1218], "ζ = 1/4*": [26, 35, 45, 70, 79, 88, 96, 104, 116, 116, 122, 128, 136, 146, 153, 158, 163, 167, 172, 175, 178, 185, 205, 208, 211, 221, 228, 242, 248, 266, 291, 319, 325, 365, 401, 409, 416, 422, 426, 465, 488, 490, 493, 580, 589, 596, 598, 618, 629, 652, 656, 683, 695, 749, 761, 984, 992, 1051, 1061, 1115, 1120, 1183, 1217], "ζ = 1/2": [51, 55, 58, 71, 75, 88, 96, 106, 107, 118, 119, 134, 136, 143, 146, 157, 160, 165, 168, 171, 183, 184, 209, 210, 213, 219, 228, 238, 252, 267, 290, 320, 325, 362, 404, 412, 417, 417, 423, 477, 483, 488, 492, 585, 585, 596, 598, 620, 628, 653, 658, 681, 697, 747, 762, 986, 991, 1054, 1060, 1114, 1120, 1186, 1216]}}, "density_of_states": {"bin_width_cm-1": 100, "percent_of_modes": [11, 24, 15, 4, 13, 7, 9, 4, 0, 3, 3, 6, 1]}, "mean_frequency_cm-1": 419, "mean_frequency_by_element_cm-1": {"Nd": 138, "Cu": 205, "Te": 183, "S": 680, "O": 471}, "debye_temperature_of_the_mean_frequency_K": 804, "widest_gap_cm-1": 211, "branch_groups": [{"branches": 33, "range_cm-1": [0, 342], "kinetic_energy_percent": {"O": 52, "Nd": 18, "Te": 16}}, {"branches": 1, "range_cm-1": [362, 383], "kinetic_energy_percent": {"O": 93}}, {"branches": 9, "range_cm-1": [397, 516], "kinetic_energy_percent": {"O": 93}}, {"branches": 12, "range_cm-1": [577, 764], "kinetic_energy_percent": {"O": 85, "S": 11}}, {"branches": 2, "range_cm-1": [975, 993], "kinetic_energy_percent": {"O": 92}}, {"branches": 2, "range_cm-1": [1040, 1074], "kinetic_energy_percent": {"O": 65, "S": 35}}, {"branches": 4, "range_cm-1": [1114, 1246], "kinetic_energy_percent": {"O": 56, "S": 44}}], "zero_point_energy_meV_per_atom": 77.9, "vibrational_free_energy_meV_per_atom": {"50 K": 78, "100 K": 76, "200 K": 65, "298 K": 47, "600 K": -41, "1000 K": -211}, "vibrational_entropy_J_per_K_mol_atoms": {"50 K": 1.9, "100 K": 6.1, "200 K": 14.1, "298 K": 20.5, "600 K": 34.6, "1000 K": 46.4}, "isochoric_heat_capacity_J_per_K_mol_atoms": {"50 K": 3.8, "100 K": 8.7, "200 K": 14.4, "298 K": 17.7, "600 K": 22.2, "1000 K": 23.8}, "isochoric_specific_heat_at_298_K_J_per_g_K": 0.416, "mean_on_site_force_constant_N_per_m": {"Nd": 207, "Cu": 204, "Te": 459, "S": 1221, "O": 295}, "rms_displacement_along_one_axis_at_298_K_Å": {"Nd": 0.082, "Cu": 0.09, "Te": 0.085, "S": 0.087, "O": 0.112}, "rms_displacement_along_one_axis_at_0_K_Å": {"Nd": 0.033, "Cu": 0.042, "Te": 0.035, "S": 0.043, "O": 0.062}, "rms_displacement_by_axis_at_298_K_Å": {"Nd": {"a": 0.085, "b": 0.078, "c": 0.084}, "Cu": {"a": 0.075, "b": 0.105, "c": 0.096}, "Te": {"a": 0.076, "b": 0.088, "c": 0.083}, "S": {"a": 0.093, "b": 0.083, "c": 0.086}, "O": {"a": 0.112, "b": 0.111, "c": 0.11}}}, "ground_state": {"method": "r²SCAN", "program": "our DFT code", "energy_above_hull_meV_per_atom": 0, "magnetic_order_without_4f_moments": "antiferromagnetic"}, "notes_on_the_results": {"notes": ["The zone's boundary is listed only where a wave doubles the cell. The softest mode there has 34% of its kinetic energy on Nd, 27% on O and 22% on Te.", "The forces are those of its calculated antiferromagnetic order at 0 K.", "The remaining notes are on the crystal's structure and ground state.", "Without a U, the gap in r²SCAN of a compound with moments on an open d shell can be several times too narrow."]}, "run_times": {"this_property": ["Our DFT code, r²SCAN single point, 308 runs (spin-polarised): from 50 s (42 atoms, 48 k-points) to 4.3 min (84 atoms, 24 k-points) on 16 vCPUs, summing to 12 h.", "Our DFT code, PBEsol+U single point, 3 runs (42 atoms, spin-polarised): from 52 s (3×3×3 k-mesh) to 2.0 min (72 k-points) on 16 vCPUs, summing to 3.8 min.", "Our DFT code, PBEsol+U search for the lowest filling of the orbitals (42 atoms, 4 k-points, spin-polarised, light settings): 33 s on 4 vCPUs (AMD EPYC).", "Our DFT code, PBEsol+U relaxation (42 atoms, 3×3×3 k-mesh, spin-polarised, 10 steps): 5.9 min on 16 vCPUs (AMD EPYC).", "Our DFT code, PBEsol+U single point with band energies, 2 runs (42 atoms, 72 k-points, spin-polarised): 2.3 min (bands at 54 k-points) and 4.2 min (bands at 97 k-points) on 16 vCPUs (AMD EPYC).", "Our DFT code, PBEsol+U DFPT permittivity and Born charges with their ground state (42 atoms, 36 k-points, 4×4×4 k-mesh for the field's response in a reduced basis, spin-polarised): 12 min on 32 vCPUs (AMD EPYC).", "phonopy, phonon spectrum and thermal properties from given force constants (21 atoms): 11 s on 4 vCPUs (AMD EPYC).", "phonopy, phonon density of states from given force constants (21 atoms): 6 s on 4 vCPUs (AMD EPYC).", "phonopy, phonon dispersion from given force constants (21 atoms): 2 s on 4 vCPUs (AMD EPYC).", "Together these used 197 vCPU-hours."]}}